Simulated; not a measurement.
{"formula": "Cs2TaSeBr5", "space_group": "I4mm", "property": "refractive index and optical absorption", "method": {"name": "r²SCAN+rVV10 by independent particles, moved to HSE06's gap, without excitons, local fields, phonons or spin–orbit coupling", "program": "dft", "known_error": "In our tests on 54 crystals with direct gaps over 1.2 eV, it missed the refractive index measured below the gap by 3% on average, while Abbe numbers were about a quarter too high, and absorption near the edge was often only half the measured."}, "notes": ["The onsets share the error of HSE06's gap. We have no test on such crystals, and in our tests on other compounds of early transition metals HSE06 was usually wider than the measured gap, mostly an edge of absorption, by 0.4 to 1.0 eV.", "The remaining notes are on the crystal's structure and ground state.", "The gap of a halide in r²SCAN+rVV10 is typically 25 to 35% too narrow, by our tests."], "caution": "Some of these results are doubtful; see the notes after them.", "structure": {"cell": {"a": 7.479, "c": 10.85}, "sites": [["Cs", "4b", 0, 0.5, 0], ["Ta", "2a", 0, 0, 0.226], ["Se", "2a", 0, 0, 0.0114], ["Br", "2a", 0, 0, 0.4812], ["Br", "8c", 0.2412, 0.2412, 0.2513]], "relaxed_in": "r²SCAN+rVV10", "starting_structure": "a guess, made by putting other elements into another crystal's structure, and relaxing or resizing it with learned potentials"}, "values": {"refractive_index_at_long_wavelengths": 2.06, "electronic_permittivity": 4.24, "refractive_index_at_589_nm": 2.18, "refractive_index_at_589_nm_by_polarisation": {"across c": 2.1, "along c": 2.34}, "birefringence_at_long_wavelengths": 0.162, "birefringence_at_589_nm": 0.234, "abbe_number": null, "onset_of_direct_absorption_at_1_per_μm_eV": 3.14, "onset_above_band_gap_eV": 0.58, "onset_of_direct_absorption_at_10_per_μm_eV": 3.38, "direct_absorption_at_589_nm_per_μm": 0, "efficiency_of_an_ideal_solar_cell_0.5_μm_thick_by_direct_absorption_percent": 3.4}, "ground_state": {"method": "r²SCAN+rVV10", "program": "dft", "energy_above_hull_meV_per_atom": 0, "magnetic_order": "none"}, "notes_on_the_results": {"notes": ["Every transition is moved up by 0.69 eV, which makes the least direct gap 2.62 eV, as in HSE06. The band gap in HSE06 is 2.56 eV, and without phonons nothing is absorbed between the two.", "The transition across r²SCAN+rVV10's least direct gap, at Γ, is weak: its Kane energy 2|p|²/m is 0.01 eV, as a mean over polarisations (0.02 across c and 0.00 along c). That is summed over the 2 transitions within about 0.03 eV of the lowest. The first transition at that point whose mean Kane energy is 1 eV or more lies 1.15 eV higher.", "Direct absorption that is under 1 per μm, but can still matter in a thick piece, begins at the least direct gap of 2.62 eV.", "The polarisations' onsets lie close together: their spread, from where one reaches 1 per μm to where all do, is 0.02 eV.", "Up to 10 eV, the mean ε₂, smoothed by 0.1 eV, has peaks of 7.3 at 3.9 eV, 3.3 at 6.1 eV and 4.9 at 8.3 eV.", "The mean index rises by 0.1233 from 656 to 486 nm, for an Abbe number of 9.6, which doesn't count, since the crystal absorbs at or near those wavelengths.", "Sunlight (AM1.5G) offers 5.5 mA/cm² above the band gap of 2.56 eV, of which a film 500 nm thick on a mirror, with no reflection at its front, absorbs 1.7 by direct transitions. With only the radiative loss of a perfect absorber with that gap, a film's efficiency would be 3.4%.", "Spin–orbit coupling, which is left out, narrows the least direct gap by 0.10 eV, and may move the onsets by as much."]}, "run_times": {"this_property": ["HSE06 single point with band energies (9 atoms, 3×3×3 k-mesh, bands at 5 k-points): 12 s on 16 vCPUs (AMD EPYC).", "r²SCAN+rVV10 single point with independent-particle optics (9 atoms, 75 k-points, 99 bands, k·p interpolation between the k-points): 51 s on 4 vCPUs (Intel Xeon).", "r²SCAN+rVV10 single point with independent-particle optics (9 atoms, 75 k-points, 1 k-point for the optics, 24 empty bands): 15 s on 4 vCPUs (AMD EPYC).", "Together these used 7.6 vCPU-minutes."]}}